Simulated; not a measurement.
{"formula": "Mg3TcH7", "space_group": "P6_3/mmc", "property": "band gap under pressure", "method": {"name": "r²SCAN, from cells of slightly less and more volume with the shape and atoms relaxed, at 0 K", "program": "dft", "known_error": "In our tests of r²SCAN on nine mostly stiff crystals without moments, the gap's dE/d ln V was on average 1.0 eV from the measured one and its dE/dP 7 meV per GPa, though a soft crystal's error per GPa can be many times that."}, "notes": ["The remaining notes are on the crystal's structure and ground state.", "The gap in r²SCAN is typically 20 to 30% too narrow, by our tests."], "caution": "Some of these results are doubtful; see the notes after them.", "structure": {"cell": {"a": 4.806, "c": 10.461}, "sites": [["Mg", "2b", 0, 0, 0.25], ["Mg", "4f", "1/3", "2/3", 0.0679], ["Tc", "2a", 0, 0, 0], ["H", "2c", "1/3", "2/3", 0.25], ["H", "12k", 0.1685, 0.337, 0.5984]], "relaxed_in": "r²SCAN", "starting_structure": "a calculated one from the Materials Project"}, "values": {"gap_slope_with_pressure_meV_per_GPa": 13.8, "gap_slope_with_log_volume_eV": -0.89, "least_direct_gap_slope_with_log_volume_eV": -0.94, "hydrostatic_bulk_modulus_GPa": 64.6}, "ground_state": {"method": "r²SCAN", "program": "dft", "energy_above_hull_meV_per_atom": 0, "band_gap_eV": 2.99, "magnetic_order": "none"}, "notes_on_the_results": {"notes": ["With 2% less and more volume (steps of 0.02 in ln V), and the shape and atoms relaxed, the pressure changes by +1.34 and −1.24 GPa, which is a bulk modulus of 64.6 GPa. Each 1% of volume changes a by 0.40% and c by 0.21%.", "The r²SCAN gap changes by +17 meV when squeezed and by −18 meV when stretched, so dE/d ln V is −0.89 eV and dE/dP is 13.8 meV per GPa.", "The least direct gap changes by +18 meV when squeezed and by −19 meV when stretched, so its dE/d ln V is −0.94 eV and its dE/dP is 14.6 meV per GPa.", "A slope of under 1 eV in the volume is within the method's error, so even its sign is unsure."]}, "run_times": {"this_property": ["r²SCAN relaxation in a fixed cell, 5 runs (22 atoms, 256 k-points): from 7 s (1 step) to 12 s (4 steps) on 16 vCPUs (Intel Xeon), summing to 48 s.", "r²SCAN single point with band energies, 3 runs (22 atoms, 75 k-points, bands at 27 k-points): 9 s each on 4 vCPUs (Intel Xeon), summing to 27 s.", "Together these used 15 vCPU-minutes."]}}